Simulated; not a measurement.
{"formula": "La3CoInS7", "space_group": "P6_3", "property": "electric field gradients and quadrupole couplings", "method": {"name": "r²SCAN", "program": "dft", "known_error": "In our tests on 74 crystals, none a known magnet or with a U, 83 quadrupole couplings lay typically 10% from the measured ones, but small ones can be far off, and in four salts with nearly degenerate d orbitals Fe's Mössbauer splittings were mostly 1.6 to 3 times too large."}, "notes": ["The gradients are for atoms at rest. Vzz is the tensor's principal value of largest size. A coupling is the size of eQVzz/h, for the isotope's tabulated quadrupole moment Q (Stone, IAEA, INDC(NDS)-0833, 2021). A site's number counts its element's sites in the structure's order.", "Spin–orbit coupling is left out, which can move the gradients at and beside In. In our tests it moved some heavy elements' by next to nothing, and Bi's in Bi₂Se₃ by over half.", "The gradients are those of the magnetic state, whose order, uneven filling of the orbitals or slight distortion can give a site a gradient or an asymmetry that the structure's symmetry forbids. Where it makes a site's atoms differ, the largest is given. An NQR line leaves out the hyperfine field of that order, which would split it.", "The remaining notes are on the crystal's structure and ground state.", "r²SCAN can choose the wrong magnetic order, or give one to a crystal that really has none."], "caution": "Some of these results are doubtful; see the notes after them.", "values": {"sites": {"La": {"Vzz_1e21_V_per_m2": -10.3, "asymmetry": 0.82, "isotope": "139La", "quadrupole_coupling_size_MHz": 51.2, "highest_NQR_line_MHz": 10.2}, "Co": {"Vzz_1e21_V_per_m2": 10.3, "asymmetry": 0.0, "isotope": "59Co", "quadrupole_coupling_size_MHz": 105, "highest_NQR_line_MHz": 22.5}, "In": {"Vzz_1e21_V_per_m2": -2.46, "asymmetry": 0.0, "Vzz_axis": "along c (towards a neighbouring S)", "isotope": "115In", "quadrupole_coupling_size_MHz": 45.9, "highest_NQR_line_MHz": 7.65}, "S1": {"Vzz_1e21_V_per_m2": 8.49, "asymmetry": 0.0, "isotope": "33S", "quadrupole_coupling_size_MHz": 14.3, "highest_NQR_line_MHz": 7.13}, "S2": {"Vzz_1e21_V_per_m2": 7.06, "asymmetry": 0.17, "isotope": "33S", "quadrupole_coupling_size_MHz": 11.9, "highest_NQR_line_MHz": 5.95}, "S3": {"Vzz_1e21_V_per_m2": -4.65, "asymmetry": 0.48, "isotope": "33S", "quadrupole_coupling_size_MHz": 7.81, "highest_NQR_line_MHz": 4.05}}}, "structure": {"cell": {"a": 10.146, "c": 6.372}, "sites": [["La", "6c", 0.1521, 0.3737, 0], ["Co", "2a", 0, 0, 0.2047], ["In", "2b", "1/3", "2/3", 0.5709], ["S", "2b", "1/3", "2/3", 0.1935], ["S", "6c", 0.082, 0.5662, 0.7367], ["S", "6c", 0.0955, 0.2264, 0.4195]], "relaxed_in": "r²SCAN", "starting_structure": "a measured one from the Crystallography Open Database"}, "ground_state": {"method": "r²SCAN", "program": "dft", "energy_above_hull_meV_per_atom": 29, "magnetic_order": "ferromagnetic", "kind_of_order_is_decided_in_this_method": false}, "notes_on_the_results": {"notes": ["By Löwdin's projections, In's p orbital along the axis of Vzz holds 0.55 electrons, and the two across it 0.53 each on average. These counts move charge from anions to cations, so they compare only between sites with like neighbours, and to about 0.03 electron. In our tests an imbalance of under 0.2 electron followed the gradient poorly.", "Where the asymmetry is near 1, Vzz's sign and axis say little.", "The remaining notes are on the crystal's structure and ground state.", "The magnetic order is undecided, since the lowest states are too close to rank with confidence.", "Without a U, the gap in r²SCAN of a compound with moments on an open d shell can be several times too narrow."]}, "run_times": {"this_property": ["r²SCAN single point with electric field gradients (24 atoms, 96 k-points, spin-polarised): 40 s on 16 vCPUs (AMD EPYC).", "r²SCAN single point (24 atoms, 96 k-points, spin-polarised): 45 s on 16 vCPUs (AMD EPYC).", "Together these used 23 vCPU-minutes."]}}